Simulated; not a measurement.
{"formula": "Sr3CrN4", "space_group": "Pmn2_1", "property": "electric field gradients and quadrupole couplings", "method": {"name": "r²SCAN", "program": "dft", "known_error": "In our tests on 74 crystals, 83 quadrupole couplings of various elements lay typically 10% from the measured ones, and within 25% four times in five, though small ones can be far off."}, "notes": ["The gradients are for atoms at rest. Vzz is the tensor's principal value of largest size. A coupling is the size of eQVzz/h, for the isotope's tabulated quadrupole moment Q (Stone, IAEA, INDC(NDS)-0833, 2021). A site's number counts its element's sites in the structure's order.", "The remaining notes are on the crystal's structure and ground state.", "The gap in r²SCAN is typically 20 to 30% too narrow, by our tests."], "caution": "The crystal's structure or ground state is in some doubt; see the notes after the results.", "structure": {"cell": {"a": 7.723, "b": 6.824, "c": 5.509}, "sites": [["Sr", "2a", 0, 0.1289, 0], ["Sr", "4b", 0.24, 0.3272, 0.4994], ["Cr", "2a", 0, 0.8168, 0.4544], ["N", "2a", 0, 0.0703, 0.5221], ["N", "2a", 0, 0.8055, 0.145], ["N", "4b", 0.194, 0.6975, 0.5413]], "relaxed_in": "r²SCAN", "starting_structure": "a guess, made by putting other elements into a known structure and scaling its cell"}, "values": {"sites": {"Sr1": {"Vzz_1e21_V_per_m2": 1.92, "asymmetry": 0.01, "isotope": "87Sr", "quadrupole_coupling_size_MHz": 14.2, "highest_NQR_line_MHz": 2.36}, "Sr2": {"Vzz_1e21_V_per_m2": -4.21, "asymmetry": 0.59, "isotope": "87Sr", "quadrupole_coupling_size_MHz": 31.0, "highest_NQR_line_MHz": 5.02}, "Cr": {"Vzz_1e21_V_per_m2": 3.04, "asymmetry": 0.58, "isotope": "53Cr", "quadrupole_coupling_size_MHz": 11.0, "highest_NQR_line_MHz": 5.8}, "N1": {"Vzz_1e21_V_per_m2": -1.01, "asymmetry": 0.7, "Vzz_axis": "along a", "isotope": "14N", "quadrupole_coupling_size_MHz": 0.499, "highest_NQR_line_MHz": 0.461}, "N2": {"Vzz_1e21_V_per_m2": -0.99, "asymmetry": 0.37, "Vzz_axis": "along a", "isotope": "14N", "quadrupole_coupling_size_MHz": 0.491, "highest_NQR_line_MHz": 0.414}, "N3": {"Vzz_1e21_V_per_m2": 1.14, "asymmetry": 0.67, "Vzz_axis": "at 47° to its shortest bond (to Cr)", "isotope": "14N", "quadrupole_coupling_size_MHz": 0.562, "highest_NQR_line_MHz": 0.516}}}, "ground_state": {"method": "r²SCAN", "program": "dft", "energy_above_hull_meV_per_atom": 169, "magnetic_order": "none"}, "notes_on_the_results": {"notes": ["By Löwdin's projections, N1's p orbital along the axis of Vzz holds 1.42 electrons, and the two across it 1.36 each on average; N2's p orbital along the axis of Vzz holds 1.38 electrons, and the two across it 1.33 each on average; N3's p orbital along the axis of Vzz holds 1.35 electrons, and the two across it 1.39 each on average. These counts move charge from anions to cations, so they compare only between sites with like neighbours, and to about 0.03 electron. In our tests an imbalance of under 0.2 electron followed the gradient poorly.", "The remaining notes are on the crystal's structure and ground state.", "The crystal lies 169 meV per atom above another structure of this formula, a measured one (COD 8100364) in space group Pbca."]}, "run_times": {"this_property": ["r²SCAN single point with electric field gradients (16 atoms, 144 k-points): 27 s on 4 vCPUs (AMD EPYC).", "r²SCAN single point (16 atoms, 144 k-points): 35 s on 4 vCPUs (AMD EPYC).", "Together these used 4.1 vCPU-minutes."]}}